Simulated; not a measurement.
{"formula": "BaCrO4", "space_group": "Cmcm", "property": "Bader charges", "method": {"name": "r²SCAN, with Bader's analysis of the density", "program": "our DFT code", "known_error": "In our tests on over 100 crystals, our DFT code's and VASP's mean charges of an element differed by 0.01 e in the median, and by about 0.3 e at most, in perchlorates, where our DFT code's match a calculation with all the electrons."}, "notes": ["A Bader charge is not an oxidation state: in a salt it's usually smaller, and in an alloy it also counts how the atoms share the space.", "Our own script averages the atoms' charges, and gives any maximum of the density on a bond between two like atoms of a non-metal or metalloid to those atoms.", "The remaining notes are on the crystal's structure and ground state.", "In a chromate or an alkali metal's vanadate, the gap in r²SCAN can be too wide, as four were by 15 to 23% in our tests."], "caution": "The crystal's structure or ground state is in some doubt; see the notes after the results.", "values": {"mean_charges_e": {"Ba": 1.7, "Cr": 2.18, "O": -0.97}, "mean_basin_volumes_Å3": {"Ba": 24.9, "Cr": 7.2, "O": 18.7}}, "structure": {"cell": {"a": 7.793, "b": 6.918, "c": 7.981}, "sites": [["Ba", "4c", 0, 0.1512, 0.25], ["Cr", "4c", 0, 0.6529, 0.25], ["O", "8f", 0, 0.2047, 0.5855], ["O", "8g", 0.1688, 0.5114, 0.25]], "relaxed_in": "r²SCAN", "starting_structure": "a calculated one from the Alexandria database"}, "ground_state": {"method": "r²SCAN", "program": "our DFT code", "energy_above_hull_meV_per_atom": 36, "magnetic_order": "none"}, "notes_on_the_results": {"notes": ["The remaining notes are on the crystal's structure and ground state.", "The crystal lies 36 meV per atom above another structure of this formula, one from the Materials Project in space group Pnma."]}, "run_times": {"this_property": ["Our DFT code, r²SCAN single point with Bader charges (12 atoms, 192 k-points): 18 s on 4 vCPUs (AMD EPYC)."]}}